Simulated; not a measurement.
{"property": "migration barrier of a dopant or an impurity", "host": "InP", "host_structure": "zinc-blende", "guest": "Pt", "defect": "interstitial Pt", "charge": 0, "unpaired_electrons": 0, "choice_of_charge": "A rough first look in r²SCAN tried the charges +2, +1 and 0. This one was taken as the lowest of those over part of the gap. It needn't be the stable one at a given Fermi level.", "definition": "The highest point of the lowest path that was found on which the guest can travel without end in at least one direction, counted from the defect's lowest form (a form is a relaxed local minimum), at a fixed charge and spin. As for diffusion in equilibrium, the path needn't pass through that form, though a guest that starts there has to get out of it first. The guest may take a host atom's site while that atom stays beside it (within 3.3 Å for the lowest form, unless the path has a lower one, and about 4.7 Å on the way, or 0.3 Å more in the larger cell). It leaves out the energy to form the defect, and any trapping at others.", "method": "Plane-wave PAW DFT in our DFT code, on the host's r²SCAN lattice, with the supercell fixed and all atoms free. Forms were relaxed from many starts and joined by climbing-image elastic bands, in r²SCAN at 420 eV, in 64 sites with 2×2×2 k-points. The search then went on from its low forms and hops in 216 sites with one mean-value k-point. In all it took 50 relaxations and 19 bands in r²SCAN. r²SCAN's barrier is from single points on the deciding structures, at 520 eV with 2×2×2 k-points. HSE06's adds to each of those the change from r²SCAN to HSE06 in the 64-site cell, where both relaxed the forms and the bands. HSE06 had no search of its own. The barrier has no spin polarisation. Single points at 420 eV, with the searches' k-points, then tested the lowest form and the highest saddle against r²SCAN's triplet and, if that lay under 2.5 eV above, against a start with opposite spins. Warnings about magnetism can come from those. There is no zero-point, thermal, spin–orbit or added dispersion term.", "known_errors": "Against measured barriers of interstitials, r²SCAN missed 13 in covalent semiconductors, mostly silicon, by 0.11 eV on average (at worst 0.75 too low); 5 of H, Li and He in TiO₂, SnO₂ and In₂O₃ by 0.42 eV on average (at worst 1.15 too low); and 10 loosely measured ones, most in nitrides, by 0.43 eV on average (at worst 1.15 too low). HSE06 did about as well. None was of a halogen or in HfO₂, ZrO₂ or Al₂O₃, and a measured barrier can include trapping or be along a harder direction. The search can miss a lower form or path. A second one, with other random starts and twice the effort, moved 3 of 97 barriers by over 0.1 eV. VASP, on the same structures, came within 0.02 eV of 18 r²SCAN barriers of closed-shell defects in hosts with a gap, on average, and 0.11 at worst.", "migration_barrier_eV": {"r2SCAN": 0.88, "HSE06": 0.91}, "r2SCAN_barrier_is_for_travel": "in all three dimensions", "directions": {"about": "These are r²SCAN's as relaxed, and those by extent count from form A. Directions and planes are in the conventional cell, and stand for their equivalents, which together may span more dimensions than one path does. All but the lowest had a lighter search, and so are upper bounds.", "r2SCAN_barriers_by_extent_of_travel_eV": {"in all three dimensions": 0.88}}, "path": {"about": "Structures and energies here are r²SCAN's as relaxed, before the final single points, and energies count from form A. A letter stands for all of a form's copies by symmetry, and a hop may be taken either way. Up to five of the lowest forms are listed, with those on the path. Other atoms than those named may lie well off their sites.", "forms": {"A": {"r2SCAN_energy_eV": 0.0, "is": "Pt between the sites. Nearest to the guest are 3 P at 2.43 to 2.49 Å and 3 In at 2.65 to 2.70 Å."}}, "hops": [{"hop": 1, "between": ["A", "A"], "largest_moves": "Pt by 2.5 Å", "r2SCAN_energies_along_it_eV": [0.0, 0.06, 0.56, 0.88, 0.45, 0.06, 0.04], "is_the_highest": true}, {"hop": 2, "between": ["A", "A"], "largest_moves": "Pt by 1.5 Å", "r2SCAN_energies_along_it_eV": [0.0, 0.0, 0.2, 0.0, 0.0]}], "a_sequence_of_hops_that_repeats": [1, 2], "at_the_highest_saddle": "Nearest to the guest are 3 P at 2.46 to 2.57 Å, 1 In at 2.52 Å and 3 In at 2.79 to 2.85 Å."}, "r2SCAN_as_relaxed_by_sites_in_the_supercell_eV": {"64": 0.85, "216": 0.88, "64, for the larger cell's form and saddle": 0.85}, "structures": {"about": "The cells are the host's r²SCAN ones. The atoms are those within 4.5 Å of the guest, in Å from it, as r²SCAN relaxed them. The saddle needn't lie beside the lowest form.", "space_group": "F-43m (216)", "conventional_cell_ang": [[5.907, 0.0, 0.0], [0.0, 5.907, 0.0], [0.0, 0.0, 5.907]], "supercell_ang": [[0.0, -17.722, 0.0], [-17.722, 0.0, 0.0], [0.0, 0.0, -17.722]], "lowest_form": ["Pt 0.00 0.00 0.00", "P 2.07 -0.94 -0.87", "P -0.95 2.08 -0.87", "P -0.94 -0.92 2.12", "In 0.56 0.58 -2.53", "In 0.55 -2.56 0.62", "In -2.57 0.57 0.62", "P 2.02 2.04 2.09", "In 3.51 0.56 0.61", "In 0.54 3.52 0.61", "In 0.54 0.56 3.57", "In -2.39 -2.37 -2.32", "P -0.96 -0.94 -3.89", "P -0.96 -3.93 -0.89", "P -3.95 -0.94 -0.89"], "highest_saddle": ["Pt 0.00 0.00 0.00", "P 0.29 2.42 -0.28", "In -1.49 1.35 1.51", "P -2.52 -0.39 -0.28", "P 0.29 -0.40 2.52", "In 1.86 0.92 -1.86", "In -1.00 -1.93 -1.83", "In 1.84 -1.93 1.01", "P 0.42 -0.51 -3.43", "P 3.43 -0.51 -0.41", "P 0.41 -3.52 -0.40", "In -1.09 3.91 -1.84", "In 1.85 3.91 1.09"]}, "warnings_in_any_run_including_those_set_aside": {"cutoff_below_recommended": "The cutoff of 420 eV is below the recommended 500 eV.", "lost_moment": "An atom or the cell lost its initial magnetic moment."}, "run_times": ["a first look at one charge, with several r²SCAN relaxations side by side, in our DFT code (65 atoms): 684 s on 16 vCPUs (AMD EPYC).", "a stretch of the search, which is many r²SCAN relaxations and elastic bands, in our DFT code, 2 runs (65 atoms): 268 to 6,014 s each on 16 vCPUs (AMD EPYC).", "r²SCAN single point, in our DFT code, 2 runs (65 atoms): 64 to 71 s each on 16 vCPUs (AMD EPYC).", "a stretch of the search, which is many r²SCAN relaxations and elastic bands, in our DFT code (217 atoms): 2,309 s on 32 vCPUs (AMD EPYC).", "r²SCAN single point, at the higher cutoff and on the finer mesh, in our DFT code, 2 runs (217 atoms): 323 to 409 s each on 16 vCPUs (AMD EPYC).", "relaxations in r²SCAN and then in HSE06, in our DFT code (65 atoms): 271 s on 16 vCPUs (AMD EPYC).", "elastic bands in r²SCAN and then in HSE06, with their ends' relaxations, in our DFT code (65 atoms): 990 s on 16 vCPUs (AMD EPYC).", "HSE06 single point, in our DFT code (65 atoms): 212 s on 16 vCPUs (AMD EPYC).", "r²SCAN single points that test a closed shell against spin-polarised states, in our DFT code (217 atoms): 479 s on 32 vCPUs (AMD EPYC).", "r²SCAN and HSE06 single points that test a closed shell against spin-polarised states, in our DFT code, 2 runs (65 atoms): 1,234 to 1,325 s each on 16 vCPUs (AMD EPYC)."]}